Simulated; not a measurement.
{"formula": "TaV2Ir", "space_group": "P4_2/mmc", "property": "electric field gradients and quadrupole couplings", "method": {"name": "r²SCAN", "program": "dft", "known_error": "These runs use's own PAW data, which differ from the ground state's."}, "notes": ["The gradients are for atoms at rest. Vzz is the tensor's principal value of largest size. A coupling is the size of eQVzz/h, for the isotope's tabulated quadrupole moment Q (Stone, IAEA, INDC(NDS)-0833, 2021).", "Spin–orbit coupling is left out, which can move the gradients at and beside Ta and Ir. In our tests it moved some heavy elements' by next to nothing, and Bi's in Bi₂Se₃ by over half."], "caution": "Some of these results are doubtful; see the notes after them.", "structure": {"cell": {"a": 4.854, "c": 5.018}, "sites": [["Ta", "2e", 0, 0, 0.25], ["V", "4k", 0.2517, 0.5, 0.5], ["Ir", "2c", 0, 0.5, 0]], "relaxed_in": "r²SCAN", "starting_structure": "a calculated one from the Open Quantum Materials Database"}, "values": {"sites": {"Ta": {"Vzz_1e21_V_per_m2": 21.9, "asymmetry": 0.0, "isotope": "181Ta", "quadrupole_coupling_size_MHz": 1676, "highest_NQR_line_MHz": 359}, "V": {"Vzz_1e21_V_per_m2": 1.98, "asymmetry": 0.67, "isotope": "51V", "quadrupole_coupling_size_MHz": 2.49, "highest_NQR_line_MHz": 0.508}, "Ir": {"Vzz_1e21_V_per_m2": -8.8, "asymmetry": 0.3, "Vzz_axis": "at right angles to c", "isotope": "191Ir", "quadrupole_coupling_size_MHz": 174, "highest_NQR_line_MHz": 88.1}}}, "ground_state": {"method": "r²SCAN", "program": "dft", "energy_above_hull_meV_per_atom": 83, "magnetic_order": "none"}, "notes_on_the_results": {"notes": ["By Löwdin's projections in the DFT code, Ir's d orbitals hold 7.84 electrons, and dxy + dx²−y² − (dxz + dyz)/2 − dz² is 0.00, with z along the axis of Vzz. These counts move charge from anions to cations, so they compare only between sites with like neighbours, and to about 0.03 electron. A positive imbalance makes Vzz more positive, but uneven p orbitals, which aren't counted, often outweigh it.", "The gradient at Ir is less sure than the known error says.", "At Ta and V, a coarser mesh of k-points may change the gradient by up to a quarter, or by 0.04 × 10²¹ V/m² where it is small."]}, "run_times": {"this_property": ["r²SCAN single point with electric field gradients (8 atoms, 3,168 k-points): 2.1 min on 4 vCPUs (Intel Xeon).", "r²SCAN single point with electric field gradients on a coarser k-mesh as a check (8 atoms, 1,568 k-points): 88 s on 4 vCPUs (Intel Xeon).", "r²SCAN single point (8 atoms, 686 k-points): 25 s on 4 vCPUs (Intel Xeon).", "Together these used 16 vCPU-minutes."]}}